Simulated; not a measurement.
{"formula": "Ac3SnN", "space_group": "Pm-3m", "property": "plasma frequency and Fermi velocity", "method": {"name": "r²SCAN+rVV10", "program": "The DFT code and BoltzTraP2 26.3.1", "known_error": "In our tests on 28 metals, its plasma frequencies missed the measured ones by 13% in the median and were mostly too high, most of all in the magnets Fe and FeSn, at 1.7 and 2.6 times the measured."}, "notes": ["BoltzTraP2 interpolated the bands from 60 irreducible k-points. The sums over the Fermi surface are at 300 K, without spin–orbit coupling. The plasma frequency is Drude's, unscreened. All electrons are taken to have one mean free path λ, which isn't calculated. Correlations that make electrons heavier are left out."], "structure": {"cell": {"a": 5.302}, "sites": [["Ac", "3c", 0, 0.5, 0.5], ["Sn", "1a", 0, 0, 0], ["N", "1b", 0.5, 0.5, 0.5]], "relaxed_in": "r²SCAN+rVV10", "starting_structure": "a calculated one from the Alexandria database"}, "values": {"plasma_frequency_eV": 4.42, "rms_fermi_velocity_1e5_m_per_s": 6.22, "resistivity_times_mean_free_path_1e-16_ohm_m2": 15.6}, "ground_state": {"method": "r²SCAN+rVV10", "program": "dft", "energy_above_hull_meV_per_atom": 0, "magnetic_order": "none"}, "notes_on_the_results": {"notes": ["On their own k-mesh, these sums have 0.58 states per eV and atom at the Fermi level."]}, "run_times": {"this_property": ["r²SCAN+rVV10 single point with band energies, 2 runs (5 atoms, 500 k-points): 18 s (bands at 28 k-points) and 22 s (bands at 60 k-points) on 4 vCPUs (Intel Xeon).", "r²SCAN+rVV10 single point with band energies (5 atoms, 500 k-points, bands at 320 k-points): 15 s on 16 vCPUs (Intel Xeon).", "BoltzTraP2, band interpolation and Boltzmann transport, 2 runs (5 atoms, 5 bands): 4 s (28 irreducible k-points) and 5 s (60 irreducible k-points) on 4 vCPUs (Intel Xeon).", "Together these used 7.3 vCPU-minutes."]}}